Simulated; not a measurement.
{"formula": "Cs2LaGaCl6", "space_group": "Fm-3m", "property": "band gap", "method": {"name": "HSE06, without phonons or spin–orbit coupling, but for the values that name the coupling", "program": "dft"}, "structure": {"cell": {"a": 11.206}, "sites": [["Cs", "8c", 0.25, 0.25, 0.25], ["La", "4a", 0, 0, 0], ["Ga", "4b", 0.5, 0.5, 0.5], ["Cl", "24e", 0.2459, 0, 0]], "relaxed_in": "r²SCAN+rVV10", "starting_structure": "a calculated one from the Alexandria database"}, "values": {"band_gap_eV": 4.16, "gap_type": "direct", "valence_top_at": "L", "conduction_bottom_at": "L", "least_direct_gap_eV": 4.16, "band_gap_with_spin_orbit_eV": 4.1}, "ground_state": {"method": "r²SCAN+rVV10", "program": "dft", "energy_above_hull_meV_per_atom": 117, "band_gap_eV": 3.39, "magnetic_order": "none"}, "notes_on_the_results": {"notes": ["The gap with spin–orbit coupling is HSE06's, less the 0.06 eV that the coupling takes from the gap in r²SCAN on this structure."], "on_the_method": {"known_error": "In our tests on ten ionic halides to which it gave 4 to 6 eV, HSE06 was 1.1 to 2.6 eV narrower than the measured band gap."}}, "run_times": {"this_property": ["HSE06 single point with band energies (10 atoms, 16 k-points, bands at 2 k-points): 13 s on 16 vCPUs (Intel Xeon).", "r²SCAN single point, 2 runs (10 atoms): 7 s (3×3×3 k-mesh) and 11 s (5×5×5 k-mesh) on 4 vCPUs (Intel Xeon).", "r²SCAN single point with band energies, 2 runs (10 atoms, 3×3×3 k-mesh): 8 s (bands at 5 k-points) and 13 s (bands at 21 k-points) on 4 vCPUs (Intel Xeon).", "r²SCAN+SOC single point with band energies (10 atoms, 3×3×3 k-mesh, with a search for the band edges over many further k-points): 7 s on 16 vCPUs (Intel Xeon).", "Together these used 7.9 vCPU-minutes.", "Of these, the runs added for a study of the band edges with spin–orbit coupling (methods run: r²SCAN, r²SCAN+SOC) used 4.5 vCPU-minutes.", "A calculation may also rest on runs that weren't added for it."]}}